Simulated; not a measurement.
{"formula": "C17H11CoN3O4", "space_group": "Pc", "property": "Bader charges", "method": {"name": "r²SCAN+rVV10, with Bader's analysis of the density", "program": "our DFT code", "known_error": "In our tests on over 100 crystals, our DFT code's and VASP's mean charges of an element differed by 0.01 e in the median, and by about 0.3 e at most, in perchlorates, where our DFT code's match a calculation with all the electrons."}, "notes": ["Sites are numbered by element in the order of the structure's list, and are given only where an element's atoms differ by 0.05 e or more.", "A Bader charge is not an oxidation state: in a salt it's usually smaller, and in an alloy it also counts how the atoms share the space.", "Our own script averages the atoms' charges, and gives any maximum of the density on a bond between two like atoms of a non-metal or metalloid to those atoms.", "The remaining notes are on the crystal's structure and ground state.", "Without a U, the gap in r²SCAN+rVV10 of a compound with moments on an open d shell can be several times too narrow.", "r²SCAN+rVV10 can choose the wrong magnetic order, or give one to a crystal that really has none."], "caution": "The crystal's structure or ground state is in some doubt; see the notes after the results.", "structure": {"cell": {"a": 7.526, "b": 9.268, "c": 12.096, "beta": 122.24}, "sites": [["Co", "2a", 0.0005, 0.2481, 0.0012], ["C", "2a", 0.0241, 0.298, 0.4646], ["C", "2a", 0.1416, 0.0843, 0.2544], ["C", "2a", 0.1525, 0.2457, 0.5907], ["C", "2a", 0.1774, 0.4849, 0.6693], ["C", "2a", 0.1762, 0.0945, 0.9166], ["C", "2a", 0.2308, 0.3405, 0.6955], ["C", "2a", 0.2717, 0.006, 0.8585], ["C", "2a", 0.4134, 0.1521, 0.2307], ["C", "2a", 0.4827, 0.0184, 0.8978], ["C", "2a", 0.5532, 0.0632, 0.3322], ["C", "2a", 0.6069, 0.3438, 0.5846], ["C", "2a", 0.625, 0.4927, 0.5825], ["C", "2a", 0.637, 0.1073, 0.0136], ["C", "2a", 0.7109, 0.2733, 0.7045], ["C", "2a", 0.746, 0.4336, 0.1997], ["C", "2a", 0.8453, 0.4885, 0.816], ["C", "2a", 0.9781, 0.4449, 0.4458], ["O", "2a", 0.0284, 0.042, 0.9245], ["O", "2a", 0.2393, 0.2222, 0.9528], ["O", "2a", 0.6602, 0.0773, 0.1203], ["O", "2a", 0.735, 0.2044, 0.9924], ["N", "2a", 0.0555, 0.4634, 0.048], ["N", "2a", 0.2089, 0.1608, 0.1894], ["N", "2a", 0.8269, 0.344, 0.8171], ["H", "2a", -0.024, 0.0917, 0.2197], ["H", "2a", 0.1898, 0.1317, 0.6052], ["H", "2a", 0.2329, 0.4361, 0.2472], ["H", "2a", 0.3293, 0.3038, 0.7955], ["H", "2a", 0.4632, 0.2146, 0.1766], ["H", "2a", 0.5145, 0.2816, 0.4957], ["H", "2a", 0.5482, 0.4469, -0.0082], ["H", "2a", 0.7145, 0.0556, 0.3581], ["H", "2a", 0.7023, 0.1569, 0.7106], ["H", "2a", 0.7623, 0.3176, 0.1985], ["H", "2a", 0.9624, 0.2242, 0.3829]], "relaxed_in": "r²SCAN+rVV10", "starting_structure": "a measured one from the Crystallography Open Database"}, "values": {"mean_charges_e": {"Co": 1.39, "C": 0.38, "O": -1.25, "N": -1.33, "H": 0.11}, "charges_of_unlike_sites_e": {"C1": -0.02, "C2": 0.5, "C3": -0.02, "C4": 0.53, "C5": 1.71, "C6": -0.01, "C7": -0.02, "C8": 0.51, "C9": -0.04, "C10": -0.02, "C11": -0.03, "C12": -0.02, "C13": 1.78, "C14": 0.54, "C15": -0.03, "C16": 0.52, "C17": 0.51, "H1": 0.16, "H2": 0.1, "H3": 0.07, "H4": 0.11, "H5": 0.13, "H6": 0.07, "H7": 0.09, "H8": 0.13, "H9": 0.13, "H10": 0.11, "H11": 0.1}, "mean_basin_volumes_Å3": {"Co": 9.6, "C": 10.2, "O": 15.6, "N": 13.2, "H": 5.8}}, "ground_state": {"method": "r²SCAN+rVV10", "program": "our DFT code", "energy_above_hull_meV_per_atom": 212, "magnetic_order": "ferromagnetic", "kind_of_order_is_decided_in_this_method": false}, "notes_on_the_results": {"notes": ["The basins leave out 2% of the cell, where the density is under 0.001 electrons per bohr³.", "The remaining notes are on the crystal's structure and ground state.", "The magnetic order is undecided, since the lowest states are too close to rank with confidence. The spins lie 7.5 Å or more apart and hardly couple, so they would be paramagnetic at all but the lowest temperatures."]}, "run_times": {"this_property": ["Our DFT code, r²SCAN+rVV10 single point with Bader charges (72 atoms, 64 k-points, spin-polarised): 3.1 min on 16 vCPUs (AMD EPYC)."]}}